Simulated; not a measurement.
{"formula": "CaPt2", "space_group": "Fd-3m", "property": "surface energy and work function", "of": {"face": "(1 1 1)", "terminations": ["Pt, with Ca at 0.55 Å beneath it as cut", "Ca, with 3 Pt at 1.66 Å beneath it as cut"]}, "method": {"name": "r²SCAN on a slab", "program": "dft", "known_error": "In our r²SCAN tests, work functions were 0.2 eV too low on average and up to 0.7 (37 faces of 16 crystals), and five elements' mean surface energies within 21% of measurement; compounds' are untested."}, "notes": ["The surface stress is rough: in our test on one face of a metal, it went from 0.8 to 1.9 N/m with the mesh and the thickness.", "The cut breaks 35.5 Ca–Pt (3.17 Å), 11.8 Ca–Ca (3.31 Å) and 11.8 Pt–Pt (2.71 Å) bonds per nm², for the two new faces together.", "The slab's two sides differ, so its energy and stress are their means, and any pair of numbers is in the order of the terminations.", "The slab is bare and stoichiometric. A learned potential (PET-OMat) chose its cut and starting positions, from which r²SCAN relaxed it, with its middle held. A reconstruction may have been missed, and no other thickness was tried.", "The values leave out spin–orbit coupling."], "values": {"mean_surface_energy_J_per_m2": 1.46, "work_function_eV": [3.69, 2.04], "mean_tensile_surface_stress_averaged_over_directions_N_per_m": 2.6, "outer_atoms_move_out_from_slab_middle_A": [{"Pt": -0.06}, {"Ca": -0.22}]}, "structure": {"origin_choice": 2, "cell": {"a": 7.652}, "sites": [["Ca", "8a", 0.125, 0.125, 0.125], ["Pt", "16d", 0.5, 0.5, 0.5]], "relaxed_in": "r²SCAN", "starting_structure": "a calculated one from the Materials Project", "slab": {"atoms": 24, "thickness_A": 17.7, "surface_cell": {"a": 5.41, "b": 5.41, "gamma": 120.0}}}, "ground_state": {"method": "r²SCAN", "program": "dft", "energy_above_hull_meV_per_atom": 0, "magnetic_order": "none"}, "notes_on_the_results": {"notes": ["Another cut of this face gives 1.4 J/m²."]}, "run_times": {"this_property": ["The learned potential PET-OMat, first guess at the structure, which DFT may not use (6 atoms): 10 s on 4 vCPUs (Intel Xeon).", "The learned potential PET-OMat, screening and relaxations of candidate slabs, 3 runs (at most 112 atoms): from 34 s (1 face) to 1.9 min (7 faces) on 16 vCPUs (Intel Xeon), summing to 3.0 min.", "r²SCAN relaxation in a fixed cell, 3 runs (cell with vacuum): from 4 s (24 atoms, 49 k-points, 4 steps) to 5 s (48 atoms, 28 k-points, 6 steps) on one H100 GPU, summing to 14 s.", "r²SCAN relaxation in a fixed cell, 4 runs (cell with vacuum): from 35 s (30 atoms, 35 k-points, 4 steps) to 72 s (30 atoms, 35 k-points, 5 steps) on 16 vCPUs (AMD EPYC), summing to 3.5 min.", "r²SCAN single point, 7 runs: from 26 s (6 atoms, 1,500 k-points) to 3.1 min (48 atoms, 64 k-points, cell with vacuum) on 4 vCPUs, summing to 9.3 min.", "r²SCAN single point (48 atoms, 60 k-points, cell with vacuum): 5 s on one H100 GPU.", "r²SCAN single point, 5 runs: from 40 s (12 atoms, 850 k-points) to 1.8 min (30 atoms, 80 k-points, cell with vacuum) on 16 vCPUs (AMD EPYC), summing to 5.8 min.", "Together these used 3.9 vCPU-hours and 19 s of an H100.", "These runs were for 7 cuts of its faces together."]}}